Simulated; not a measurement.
{"material": "amorphous In₆₀Zn₂₁Hf₁₉ oxide", "family": "amorphous oxide semiconductors", "design": {"base": "In", "second": "Zn", "second_percent": 21, "third": "Hf", "third_percent": 19, "fourth": null, "fourth_percent": 0}, "nominal_atomic_percent": {"Hf": 7.63, "In": 24.1, "O": 59.84, "Zn": 8.43}, "method": "One cell of this glass, which learned potentials quenched from the melt and DFT then relaxed. One cell's values scatter about the glass's. Springs kept the hot anions from pairing. So fast a quench leaves more disorder than a real glass has, and the composition may really crystallise or unmix. VASP then calculated the cells in r²SCAN+rVV10 at one k-point, without spin. A cell counts as relaxed if no force is over 0.15 eV/Å. A learned potential proposes how the ions follow a strain or a field, and directions in which it slides are pinned. That can leave one cell's modulus a fifth too high. The moduli are Voigt's averages, an upper bound. Neighbours are counted within 1.32 times the cation's usual distance to its three nearest anions, and their means are over the cations. The mean bond length averages each kind of bond's median. The formation energy is from the elements' crystals and molecules, whose runs had their own cutoff and k-meshes, with no correction. The electrons' responses are plain r²SCAN's. ε∞ is from our DFT code, by perturbation theory on a 3×3×3 mesh, with the cells as VASP had relaxed them. The ions' part of κ is VASP's, with Born charges from a finite field at one k-point. The spectrum is VASP's, of independent electrons on a 3×3×3 mesh, with the empty bands raised by HSE06's shift. Tauc's line is fitted where α is 30,000 to 200,000 per cm, and no gap is given where it ends well below the cells' lowest transitions. The index is at 633 nm, from our DFT code's ε∞, with that spectrum's dispersion.", "check_against_measurements": {"summary": "Against measurements on dense films and bulk glasses of oxides and oxynitrides, this method's mean error, and its root-mean-square error in a change, were: density 1% low and 5% (45 cases); Young's modulus 18% low and 21% (29 cases); index 1% high and 3% (34 cases); dielectric constant κ 3% low and 37% (76 cases); Tauc gap 13% low and 23% (31 cases, and 1 with no value). Over amorphous materials of all sorts, they were 1% high and 2% for 50 bond lengths, and 1% high and 13% for 53 coordination numbers. No formation energy or thermal conductivity was compared. Those cases had ε∞ from VASP's finite field at one k-point, so the index and κ with our DFT code's ε∞ haven't been compared with measurements.", "properties": {"density": {"bar": "met", "least_change_taken_as_resolved": "12%"}, "Young's modulus": {"bar": "missed, with an error in a change of 21% (23% among films), against a bar of 11% and 64% for predicting no change", "least_change_taken_as_resolved": "26%"}, "refractive index": {"bar": "missed, with an error in a change of 4.1% among films, against a bar of 3.5% and 19% for predicting no change", "least_change_taken_as_resolved": "7%"}, "dielectric constant κ": {"bar": "missed, with an error in a change of 37% (45% among films), against a bar of 15% and 90% for predicting no change", "least_change_taken_as_resolved": "57%"}, "mean bond length": {"bar": "missed, with an error in a change of 2.7% among films, against a bar of 2% and 22% for predicting no change", "least_change_taken_as_resolved": "4%"}, "mean coordination number": {"bar": "missed, with an error in a change of 13% (15% among films), against a bar of 10% and 69% for predicting no change", "least_change_taken_as_resolved": "17%"}}}, "atoms_in_the_cell": {"Hf": 7, "In": 24, "O": 59, "Zn": 9}, "density_g_per_cm3": 7.358, "youngs_modulus_gpa": 118.184, "mean_coordination": 5.575, "mean_bond_length_angstrom": 2.136, "formation_energy_ev_per_atom": -2.15, "static_dielectric_constant": 16.663, "refractive_index": 2.162, "bulk_modulus_gpa": 120.533, "shear_modulus_gpa": 44.211, "electronic_dielectric_constant": 4.456, "hse06_gap_between_levels_at_gamma_ev": 2.588, "failures": [], "structure_from_the_learned_potential": {"cubic_cell_side_angstrom": 10.775, "positions_angstrom": {"Hf": [[5.916, 0.5, 10.719], [9.113, 6.647, 8.441], [4.926, 8.463, 0.045], [2.331, 6.9, 8.223], [5.761, 5.734, 8.573], [4.841, 7.849, 6.004], [6.598, 2.677, 7.355]], "In": [[9.163, 3.611, 2.472], [10.54, 9.362, 8.449], [5.486, 2.568, 4.321], [3.492, 2.379, 1.899], [9.256, 1.679, 10.696], [0.984, 1.6, 7.86], [3.516, 5.943, 0.718], [3.109, 4.329, 6.66], [3.698, 3.293, 9.621], [0.962, 8.209, 0.428], [3.402, 9.866, 2.74], [7.116, 10.217, 2.847], [1.713, 9.58, 5.801], [8.847, 1.29, 5.048], [2.341, 1.787, 4.753], [10.735, 4.574, 5.738], [1.624, 6.92, 4.158], [7.377, 5.589, 5.686], [8.626, 9.323, 0.252], [4.215, 0.249, 7.786], [6.696, 7.107, 2.947], [7.455, 10.206, 8.044], [0.745, 4.435, 10.173], [10.494, 9.441, 3.172]], "O": [[8.742, 8.647, 7.424], [3.07, 8.523, 1.083], [8.903, 10.104, 4.341], [0.151, 10.727, 6.912], [4.895, 2.163, 0.318], [4.227, 7.18, 9.471], [5.497, 6.301, 4.556], [2.763, 5.761, 2.715], [6.691, 9.329, 10.006], [4.332, 10.231, 9.796], [3.682, 3.586, 4.847], [1.413, 10.67, 3.792], [9.101, 10.732, 9.411], [1.777, 6.454, 10.344], [1.257, 2.98, 6.296], [0.126, 5.377, 3.857], [2.702, 0.537, 6.372], [5.618, 9.604, 6.991], [2.589, 3.883, 0.559], [9.84, 1.732, 1.936], [0.382, 7.592, 2.387], [6.246, 1.173, 8.825], [6.492, 6.978, 7.006], [7.356, 6.517, 9.624], [8.299, 6.99, 4.384], [4.071, 1.021, 3.601], [5.901, 9.02, 4.312], [8.059, 8.523, 2.087], [2.261, 4.686, 8.578], [5.065, 4.821, 10.384], [6.826, 3.623, 5.515], [5.339, 7.003, 1.39], [2.825, 1.503, 8.915], [4.139, 6.178, 7.121], [7.217, 4.411, 8.073], [4.788, 3.68, 7.876], [9.528, 3.133, 4.53], [3.079, 8.487, 7.069], [0.382, 7.296, 7.963], [3.173, 8.443, 4.423], [6.971, 1.141, 3.998], [9.793, 7.953, 10.044], [8.049, 5.499, 2.105], [9.731, 5.133, 9.475], [0.144, 2.398, 9.606], [1.694, 2.665, 2.996], [7.963, 3.316, 0.517], [1.742, 5.857, 6.067], [9.252, 5.661, 6.644], [5.133, 3.715, 2.548], [10.589, 9.982, 1.148], [2.516, 0.589, 1.285], [1.566, 9.334, 9.468], [8.045, 1.229, 6.928], [10.571, 4.618, 1.27], [5.249, 1.488, 6.255], [7.658, 0.453, 0.948], [5.307, 10.05, 1.565], [0.223, 8.341, 5.018]], "Zn": [[2.487, 10.771, 10.281], [1.266, 4.468, 2.486], [0.8, 1.05, 2.042], [5.733, 10.684, 5.253], [8.359, 5.269, 0.107], [9.602, 6.479, 2.84], [9.073, 8.361, 5.539], [4.271, 5.122, 3.696], [6.132, 3.748, 0.867]]}}, "structure_relaxed_by_dft": {"cubic_cell_side_angstrom": 10.771, "positions_angstrom": {"Hf": [[5.901, 0.516, 10.722], [9.089, 6.655, 8.437], [4.964, 8.447, 0.016], [2.31, 6.879, 8.186], [5.739, 5.722, 8.569], [4.858, 7.849, 5.992], [6.598, 2.68, 7.366]], "In": [[9.137, 3.602, 2.475], [10.529, 9.367, 8.425], [5.488, 2.55, 4.318], [3.482, 2.386, 1.901], [9.248, 1.675, 10.696], [0.98, 1.596, 7.867], [3.495, 5.984, 0.725], [3.113, 4.32, 6.651], [3.679, 3.303, 9.625], [0.961, 8.215, 0.408], [3.414, 9.852, 2.727], [7.113, 10.214, 2.85], [1.712, 9.576, 5.794], [8.897, 1.272, 5.061], [2.343, 1.779, 4.754], [10.734, 4.576, 5.747], [1.631, 6.918, 4.163], [7.386, 5.579, 5.671], [8.632, 9.321, 0.256], [4.206, 0.246, 7.783], [6.708, 7.099, 2.944], [7.454, 10.201, 8.049], [0.73, 4.447, 10.188], [10.489, 9.426, 3.167]], "O": [[8.733, 8.639, 7.417], [3.079, 8.495, 1.061], [8.902, 10.091, 4.339], [0.128, 10.744, 6.881], [4.881, 2.175, 0.32], [4.22, 7.164, 9.461], [5.492, 6.314, 4.555], [2.767, 5.765, 2.721], [6.701, 9.335, 10.002], [4.337, 10.22, 9.795], [3.68, 3.576, 4.839], [1.407, 10.663, 3.793], [9.108, 10.733, 9.403], [1.763, 6.458, 10.31], [1.255, 2.974, 6.296], [0.15, 5.383, 3.876], [2.688, 0.535, 6.379], [5.619, 9.591, 7.001], [2.571, 3.899, 0.577], [9.833, 1.737, 1.937], [0.395, 7.588, 2.372], [6.251, 1.18, 8.832], [6.505, 6.967, 7.005], [7.327, 6.536, 9.631], [8.315, 6.968, 4.37], [4.071, 1.023, 3.59], [5.914, 9.01, 4.325], [8.073, 8.521, 2.096], [2.253, 4.677, 8.572], [5.045, 4.831, 10.385], [6.802, 3.621, 5.524], [5.35, 7.003, 1.385], [2.823, 1.508, 8.915], [4.15, 6.167, 7.111], [7.223, 4.412, 8.087], [4.791, 3.678, 7.883], [9.516, 3.142, 4.54], [3.082, 8.479, 7.058], [0.366, 7.31, 7.945], [3.182, 8.442, 4.417], [6.993, 1.138, 4.016], [9.788, 7.944, 10.04], [8.02, 5.482, 2.112], [9.722, 5.139, 9.469], [0.125, 2.416, 9.595], [1.687, 2.656, 3.003], [7.954, 3.311, 0.505], [1.749, 5.873, 6.103], [9.249, 5.657, 6.652], [5.137, 3.71, 2.554], [10.588, 9.987, 1.146], [2.522, 0.586, 1.291], [1.553, 9.359, 9.446], [8.027, 1.214, 6.912], [10.548, 4.643, 1.295], [5.241, 1.488, 6.266], [7.647, 0.457, 0.95], [5.309, 10.028, 1.557], [0.227, 8.334, 5.013]], "Zn": [[2.487, 10.771, 10.281], [1.271, 4.458, 2.494], [0.796, 1.043, 2.043], [5.816, 10.681, 5.295], [8.325, 5.272, 0.094], [9.626, 6.445, 2.797], [9.067, 8.341, 5.529], [4.279, 5.12, 3.697], [6.126, 3.768, 0.864]]}}, "run_times": ["r²SCAN response to a field in our DFT code, 4 runs (99 to 100 atoms): 31 to 35 s each on one H100."]}